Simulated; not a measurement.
{"formula": "LaCo2Ru", "space_group": "R-3m", "property": "optical response and colour of a metal", "method": {"name": "r²SCAN", "program": "dft", "known_error": "In our tests on 21 metals, its reflectance near 633 nm missed the measured one by 4 percentage points in the median, but by 19 to 28 in copper, TiN and AuAl₂, and in an earlier test by 38 in VN."}, "notes": ["The spectrum is that of independent particles, without local fields or spin–orbit coupling. The free electrons' damping isn't calculated, but taken as 0.1 eV. The transitions between bands are smeared by 0.1 eV, and their lifetimes, which would smooth peaks and dips, are left out.", "A reflectance is a flat surface's at normal incidence, and the colour is that of its mirror reflection in daylight. They and ε are means over polarisations. The film is free-standing and has that mean ε, and the sunlight is AM1.5G. The sphere is far smaller than the wavelength, and a value for a range is a mean over photon energy.", "These are the figures of the magnetic order that is given, and can change much with that order. The plasma energy and colour can be far off if the moments are false. r²SCAN misplaces the f levels of La, so the transitions from or to them are unreliable.", "The lowest plasmon is taken as the first energy at which ε₁ rises through zero with an ε₂ under 2, or under 5 if that zero is sharp. The strongest peak of energy loss can lie far higher. Over 8 eV ε₁ often grazes zero, so the plasmon can be many eV wide, and another zero could have counted. Its energy hasn't been tested against measurement.", "The remaining notes are on the crystal's structure and ground state.", "r²SCAN puts the magnetic metals Cr, Fe and Co too low in energy beside many of their compounds, so one that has been made can seem unstable, most of all where that element is among its competing phases.", "r²SCAN can give a metal moments that are too large, or that the real one lacks, and can choose the wrong order."], "values": {"unscreened_plasma_energy_of_free_electrons_eV": 2.78, "least_unscreened_plasma_energy_over_polarisations_eV": 1.45, "polarisation_of_plasmon_and_onset": "across c", "lowest_plasmon_eV": 9.41, "interband_onset_eV": null, "reflectance_percent": {"450 nm": 59, "550 nm": 59, "633 nm": 58, "650 nm": 58}, "permittivity_at_633_nm": {"ε1": 2.7, "ε2": 29}, "interband_ε2": {"0.5 eV": 39, "0.75 eV": 50, "1 eV": 25, "1.25 eV": 29, "1.5 eV": 30, "2 eV": 28, "3 eV": 19, "5 eV": 6.9}, "colour_CIELAB": {"L*": 81, "a*": 0, "b*": -1, "C*": 1}, "sunlight_absorbed_by_an_opaque_piece_percent": 42, "daylight_through_a_10_nm_film_percent": 16, "width_of_hyperbolic_range_eV": 0.0, "absorption_of_a_small_sphere_in_water_um2_per_um3": {"400 to 700 nm": 10, "700 to 1350 nm": 3.5}, "mean_interband_ε2_from_800_to_2500_nm": 35}, "structure": {"cell": {"a": 4.18, "c": 15.049}, "sites": [["La", "3a", 0, 0, 0], ["Co", "6c", 0, 0, 0.1873], ["Ru", "3b", 0, 0, 0.5]], "relaxed_in": "r²SCAN", "starting_structure": "a calculated one from the Alexandria database"}, "ground_state": {"method": "r²SCAN", "program": "dft", "energy_above_hull_meV_per_atom": 103, "magnetic_order": "antiferromagnetic"}, "notes_on_the_results": {"notes": ["The free electrons' plasma energy is 2.78 eV (3.2 across c and 1.5 along c). The plasmon is given for light polarised across c, where the crystal conducts best. That polarisation's ε₁ first rises through zero at 0.44 eV, but with an ε₂ of 63 that is too damped to count as a plasmon. The lowest zero that is sharp, or has little loss, is the plasmon at 9.41 eV.", "Up to 8 eV, the mean ε₂ of the transitions between bands has local peaks of 54 at 0.7 eV and 36 at 1.7 eV. For light polarised across c, the ε₂ of the transitions between bands is already over 1 at 0.3 eV, the lowest energy that is looked at, so no onset is given. A clear window, in which it stays under 1 just above the plasmon, is looked for only where the plasmon lies under 5 eV.", "At 633 nm, depending on the polarisation, it reflects 61% across c and 52% along c, a contrast of 9 points.", "The absorption of a small sphere of it in water has no strong, clear peak between 0.5 and 5 eV, but rises to 84 μm² per μm³ by 5 eV. The sphere's plasmon needs ε₁ near −3.5 and a small ε₂.", "From 2.05 eV to 3.30 eV, ε₁ is negative for one polarisation and positive for another, and that is the widest of several such stretches. But to count as hyperbolic it has to be larger in size than ε₂ in both, and no such range is 0.05 eV wide. Within that stretch it comes nearest at 2.68 eV, where ε is −8.3 + 20i across c and 12 + 22i along c."]}, "run_times": {"this_property": ["r²SCAN single point with independent-particle optics (8 atoms, 1,728 k-points, 163 bands, k·p interpolation between the k-points, spin-polarised): 2.4 min on 16 vCPUs (AMD EPYC)."]}}